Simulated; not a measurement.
{"formula": "CuN2F2", "space_group": "C2/m", "property": "magnetic ordering temperature, exchange couplings and magnons", "method": {"name": "r²SCAN+rVV10 fit to collinear orders' energies, with a classical Monte Carlo", "program": "The DFT code and UppASD 6.0.2", "known_error": "Our tests had too few crystals with such spins to give its error."}, "notes": ["These values belong to the calculated collinear order, which may well not be the real one, and another order would have others.", "The couplings are from the energies of collinear orders, with the relaxed crystal held. 20 runs were made, in cells of up to 20 atoms. The k-meshes have 36 to 84 points.", "This fit gave KCuF₃ five times its measured temperature, so with spins on Cu its temperatures may be far too high.", "The model leaves out anisotropy, which can hold a collinear order against a small gain.", "The Curie–Weiss temperature is much rougher than an ordering temperature, and can have the wrong sign where couplings compete.", "A coupling's neighbours are the number of such pairs that an atom of its first site has, on average.", "With the same couplings, quantum spins S would have mean-field and Curie–Weiss temperatures (S + 1)/S times as large as these classical ones.", "The remaining notes are on the crystal's structure and ground state.", "Without a U, the gap in r²SCAN+rVV10 of a compound with moments on an open d shell can be several times too narrow.", "r²SCAN+rVV10 can choose the wrong magnetic order, or give one to a crystal that really has none."], "caution": "Some of these results are doubtful; see the notes after them.", "values": {"neel_temperature_K": null, "mean_field_temperature_K": null, "curie_weiss_temperature_K": -6.4, "model_keeps_the_order": false, "magnon_bandwidth_meV": null, "mean_spins_with_what_they_induce_μB": {"Cu": 1.0}, "chief_couplings": [{"pair": "Cu–Cu", "distance_Å": 2.94, "neighbours": 2, "spins": "half opposed", "J_meV": -1.49}, {"pair": "Cu–Cu", "distance_Å": 3.42, "neighbours": 4, "spins": "25% opposed", "J_meV": 0.63}, {"pair": "Cu–Cu", "distance_Å": 5.39, "neighbours": 4, "spins": "75% opposed", "J_meV": 0.02}, {"pair": "Cu–Cu", "distance_Å": 5.89, "neighbours": 2, "spins": "opposed", "J_meV": -0.67}, {"pair": "Cu–Cu", "distance_Å": 6.17, "neighbours": 2, "spins": "half opposed", "J_meV": 0.0}, {"pair": "Cu–Cu", "distance_Å": 6.83, "neighbours": 4, "spins": "half opposed", "J_meV": 0.01}]}, "structure": {"cell": {"a": 6.167, "b": 2.944, "c": 7.69, "beta": 101.22}, "sites": [["Cu", "2a", 0, 0, 0], ["N", "4i", 0.0214, 0, 0.4343], ["F", "4i", 0.3351, 0, 0.8794]], "relaxed_in": "r²SCAN+rVV10", "starting_structure": "a calculated one from the Alexandria database"}, "ground_state": {"method": "r²SCAN+rVV10", "program": "dft", "energy_above_hull_meV_per_atom": 73, "magnetic_order": "antiferromagnetic"}, "notes_on_the_results": {"notes": ["They are fitted to E = −Σ J e·e over pairs of unit vectors, so a positive J favours parallel spins. There are 7 couplings, out to 7.7 Å, which take in those of longer bonds. Of the couplings, 1 is too small to tell from none, and taken as none. The fit misses the energies by 0.00 meV per spin, where those energies span 4.7 meV per spin.", "All of one atom's couplings add up to: Cu +2.56 meV. In such a sum each counts as positive where it favours this order. In the model, parallel spins lie 2.1 meV per spin above this order, with the structure held.", "Cooled in UppASD, the model ends in a spiral or canted state, 0.42 meV per spin below this order. That gain is 24.6% of the cooled state's energy. In that state the Cu–Cu pairs at 2.94 Å that are parallel in this order have a mean cosine of −0.35, and the Cu–Cu pairs at 3.42 Å that are opposed in this order have a mean cosine of +0.57.", "In a classical Monte Carlo (UppASD) the cooled state orders at 4.8 K, against 13 K in mean field. Since that state isn't the collinear order that was calculated, neither of its temperatures is given as a value. In one direction its order has next to no stiffness, since its layers or chains are hardly coupled or since couplings cancel, and a lone layer or chain of such spins never quite orders. So the Monte Carlo's figure is only an estimate: the temperature at which the order spreads across the finite sample that was simulated, or across one of its layers. Whether and where the real crystal orders would depend on its anisotropy and on quantum fluctuations, which are left out."]}, "run_times": {"this_property": ["r²SCAN+rVV10 single point, 14 runs (spin-polarised): from 6 s to 10 s (both of those: 20 atoms, 36 k-points) on 16 vCPUs (AMD EPYC), summing to 1.7 min.", "r²SCAN+rVV10 single point, 6 runs (10 atoms, spin-polarised): from 10 s (80 k-points) to 16 s (72 k-points) on 4 vCPUs (AMD EPYC), summing to 75 s.", "UppASD, classical Heisenberg Monte Carlo temperature scan with the model's ground state (4 spins and 36 couplings per cell, supercells of some thousands of spins): 90 s on 16 vCPUs (AMD EPYC).", "Together these used 56 vCPU-minutes."]}}